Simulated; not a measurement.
{"property": "migration barrier of a dopant or an impurity", "host": "Y2O3", "host_structure": "bixbyite", "guest": "Sn", "defect": "interstitial Sn", "charge": 4, "unpaired_electrons": 0, "choice_of_charge": "A rough first look in r²SCAN tried the charges +4, +2 and 0. This one was taken as the lowest of those over part of the gap. It needn't be the stable one at a given Fermi level.", "definition": "The highest point of the lowest path that was found on which the guest can travel without end in at least one direction, counted from the defect's lowest form (a form is a relaxed local minimum), at a fixed charge and spin. As for diffusion in equilibrium, the path needn't pass through that form, though a guest that starts there has to get out of it first. The guest may take a host atom's site while that atom stays beside it (within 3.3 Å for the lowest form, unless the path has a lower one, and about 4.7 Å on the way, or 0.3 Å more in the larger cell). It leaves out the energy to form the defect, and any trapping at others.", "method": "Plane-wave PAW DFT in our DFT code, on the host's r²SCAN lattice, with the supercell fixed and all atoms free. Forms were relaxed from many starts and joined by climbing-image elastic bands, in r²SCAN at 420 eV, in 80 sites with one mean-value k-point. The search then went on from its low forms and hops in 320 sites with the Γ point. In all it took 154 relaxations and 109 bands in r²SCAN. r²SCAN's barrier is from single points on the deciding structures, at 520 eV with one mean-value k-point. HSE06's adds to each of those the change from r²SCAN to HSE06 in the 80-site cell, where both relaxed the forms and the bands. HSE06 had no search of its own. The barrier has no spin polarisation. Single points at 420 eV, with the searches' k-points, then tested the lowest form and the highest saddle against r²SCAN's triplet and, if that lay under 2.5 eV above, against a start with opposite spins. Warnings about magnetism can come from those. A charged cell has a uniform background, and no correction, which would nearly cancel in a barrier. There is no zero-point, thermal, spin–orbit or added dispersion term.", "known_errors": "Against measured barriers of interstitials, r²SCAN missed 13 in covalent semiconductors, mostly silicon, by 0.11 eV on average (at worst 0.75 too low); 5 of H, Li and He in TiO₂, SnO₂ and In₂O₃ by 0.42 eV on average (at worst 1.15 too low); and 10 loosely measured ones, most in nitrides, by 0.43 eV on average (at worst 1.15 too low). HSE06 did about as well. None was of a halogen or in HfO₂, ZrO₂ or Al₂O₃, and a measured barrier can include trapping or be along a harder direction. The search can miss a lower form or path. A second one, with other random starts and twice the effort, moved 3 of 97 barriers by over 0.1 eV. VASP, on the same structures, came within 0.02 eV of 18 r²SCAN barriers of closed-shell defects in hosts with a gap, on average, and 0.11 at worst.", "migration_barrier_eV": {"r2SCAN": 1.8, "HSE06": 1.77}, "r2SCAN_barrier_is_for_travel": "in all three dimensions", "directions": {"about": "These are r²SCAN's as relaxed, and those by extent count from form A. Directions and planes are in the conventional cell, and stand for their equivalents, which together may span more dimensions than one path does. All but the lowest had a lighter search, and so are upper bounds.", "r2SCAN_barriers_by_extent_of_travel_eV": {"in all three dimensions": 1.8}}, "path": {"about": "Structures and energies here are r²SCAN's as relaxed, before the final single points, and energies count from form A. A letter stands for all of a form's copies by symmetry, and a hop may be taken either way. Up to five of the lowest forms are listed, with those on the path. Other atoms than those named may lie well off their sites.", "forms": {"A": {"r2SCAN_energy_eV": 0.0, "is": "Sn between the sites. Nearest to the guest are 6 O at 2.08 to 2.14 Å."}, "B": {"r2SCAN_energy_eV": 0.38, "is": "Sn between the sites. Nearest to the guest are 6 O at 2.09 Å."}, "C": {"r2SCAN_energy_eV": 0.59, "is": "Sn 0.5 Å from a site of Y, with a displaced Y atom 2.9 Å from it. Nearest to the guest are 5 O at 2.00 to 2.15 Å."}, "D": {"r2SCAN_energy_eV": 0.69, "is": "Sn 0.5 Å from a site of Y, with a displaced Y atom 2.8 Å from it. Nearest to the guest are 3 O at 2.00 Å and 3 O at 2.29 to 2.30 Å."}, "E": {"r2SCAN_energy_eV": 0.8, "is": "Sn between the sites, with a displaced Y atom 3.1 Å from it. Nearest to the guest are 5 O at 2.00 to 2.16 Å."}, "F": {"r2SCAN_energy_eV": 1.0, "is": "Sn between the sites. Nearest to the guest are 4 O at 2.00 to 2.02 Å and 2 O at 2.31 Å."}}, "hops": [{"hop": 1, "between": ["A", "E"], "largest_moves": "Sn by 1.2 Å and Y by 1.1 Å", "r2SCAN_energies_along_it_eV": [0.0, 0.38, 0.79, 0.96, 0.8]}, {"hop": 2, "between": ["F", "E"], "largest_moves": "Sn by 1.6 Å and Y by 1.5 Å", "r2SCAN_energies_along_it_eV": [1.0, 1.29, 1.61, 1.8, 1.43, 0.88, 0.8], "is_the_highest": true}], "a_sequence_of_hops_that_repeats": [1, 2, 2, 1], "at_the_highest_saddle": "Nearest to the guest are 5 O at 1.95 to 2.20 Å."}, "r2SCAN_as_relaxed_by_sites_in_the_supercell_eV": {"80": 2.05, "320": 1.8, "80, for the larger cell's form and saddle": 2.01}, "structures": {"about": "The cells are the host's r²SCAN ones. The atoms are those within 4.5 Å of the guest, in Å from it, as r²SCAN relaxed them. The saddle needn't lie beside the lowest form.", "space_group": "Ia-3 (206)", "conventional_cell_ang": [[10.609, 0.0, 0.0], [0.0, 10.609, 0.0], [0.0, 0.0, 10.609]], "supercell_ang": [[-10.609, 10.609, 10.609], [10.609, -10.609, 10.609], [10.609, 10.609, -10.609]], "lowest_form": ["Sn 0.00 0.00 0.00", "O 0.07 -2.08 -0.04", "O -2.08 0.04 -0.07", "O 0.04 0.07 2.08", "O -0.18 0.10 -2.13", "O 2.13 -0.17 -0.10", "O 0.10 2.14 0.18", "Y 1.56 -1.47 -1.92", "Y 1.92 1.56 1.48", "Y -1.48 1.92 -1.56", "Y -1.68 -1.68 1.68", "O -2.74 -2.86 0.23", "O -0.23 -2.74 2.87", "O -2.87 -0.23 2.74", "O 2.64 0.14 -2.99", "O 0.14 3.00 -2.64", "O 2.99 2.64 -0.14", "O 0.14 -2.79 -2.96", "Y -1.32 -3.60 -1.39", "O 2.96 0.14 2.79", "Y 1.39 -1.32 3.60", "O -2.79 2.97 -0.14", "Y -3.60 1.39 1.32", "Y 1.03 -3.99 1.34", "Y -3.99 -1.34 -1.03", "Y -1.34 1.03 3.99", "Y 4.02 1.06 -1.42", "Y 1.42 4.02 -1.06", "Y 1.06 1.42 -4.02", "Y -1.32 -1.33 -4.04", "Y 4.04 -1.32 1.33", "Y -1.33 4.04 1.32", "O -2.76 -2.32 -2.63", "O 2.63 -2.76 2.32", "O -2.32 2.63 2.76"], "highest_saddle": ["Sn 0.00 0.00 0.00", "O 1.38 -0.12 -1.37", "O -1.35 -0.24 1.43", "O 1.04 1.56 0.89", "O -1.38 -0.95 -1.33", "O -0.92 1.65 -1.14", "O 0.88 -2.40 0.90", "Y -2.79 1.11 0.07", "Y -0.69 -2.89 -0.59", "Y -0.15 0.55 -3.01", "Y -0.31 1.34 2.80", "Y 3.04 0.93 -0.18", "O -1.76 2.57 1.35", "Y -0.23 3.56 -0.08", "O 0.77 -0.32 3.71", "O 3.64 -0.72 1.20", "O 1.01 -3.26 -1.89", "Y 2.55 -1.76 -2.52", "Y 2.38 -1.65 2.79", "O -1.85 -3.41 1.12", "Y -2.99 -1.78 2.23", "O -4.20 -0.24 0.96", "O 1.30 -0.69 -4.12", "O 4.14 -0.35 -1.66"]}, "warnings_in_any_run_including_those_set_aside": {"cutoff_below_recommended": "The cutoff of 420 eV is below the recommended 500 eV.", "changed_orbitals": "An atom's p, d or f electrons moved to other orbitals or atoms between two SCF runs.", "neb_end_point": "The last end point is at least 0.399 eV higher than another geometry on the same side of the energy maximum, so the barrier from this end point is underestimated."}, "run_times": ["a first look at one charge, with several r²SCAN relaxations side by side, in our DFT code (81 atoms): 158 s on 16 vCPUs (AMD EPYC).", "a stretch of the search, which is many r²SCAN relaxations and elastic bands, in our DFT code, 3 runs (81 to 321 atoms): 3,058 to 6,289 s each on 16 vCPUs (AMD EPYC).", "r²SCAN single point, in our DFT code, 2 runs (81 atoms): 20 to 22 s each on 16 vCPUs (AMD EPYC).", "r²SCAN single point, at the higher cutoff and on the finer mesh, in our DFT code, 2 runs (321 atoms): 154 to 169 s each on 16 vCPUs (AMD EPYC).", "relaxations in r²SCAN and then in HSE06, in our DFT code (81 atoms): 74 s on 16 vCPUs (AMD EPYC).", "elastic bands in r²SCAN and then in HSE06, with their ends' relaxations, in our DFT code (81 atoms): 330 s on 16 vCPUs (AMD EPYC).", "HSE06 single point, in our DFT code (81 atoms): 55 s on 16 vCPUs (AMD EPYC).", "r²SCAN single points that test a closed shell against spin-polarised states, in our DFT code, 3 runs (81 to 321 atoms): 59 to 552 s each on 16 vCPUs (AMD EPYC)."]}